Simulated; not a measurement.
{"film": "Rh", "face": "Rh(111)", "precursor": "Rh(C2H4)2(acac)", "co_reactants": ["O3", "H2"], "abbreviations": {"Hacac": "acetylacetone (enol), C5H8O2", "acac": "acetylacetonate, C5H7O2"}, "about": "A calculated cycle of thermal atomic layer deposition (ALD), in growth on one face of the film itself, so it says nothing of nucleation on another material. Its values are calculated, and use a measurement only where they say so. The precursor and the process may never have been tried, and volatility wasn't calculated. * marks an adsorbed species, (g) a gas and (s) a solid. Formulas show which atoms are joined, and no multiple bonds.", "caveat": "In rev-vdW-DF2's tests of this slab with Cl, CO and an adatom, a finer k-mesh than the energies' moved an energy of adsorption by up to 0.01 eV (0.6%), a wider cell (where the site was the same) by 0.04 eV (2.1%), and more held layers by 0.06 eV (3.0%), where the percentages are of those energies' mean size. The clean slab has no moment in rev-vdW-DF2, but r²SCAN+rVV10 has a magnetic state that is 3 meV an atom lower, which isn't used.", "series": ["Thermal ALD on Rh(111) with O3 and then H2, in which the metal's precursor changes", "Thermal ALD on Rh(111) from Rh(C2H4)2(acac), in which the co-reactant changes", "Thermal ALD from Rh(C2H4)2(acac) and O3 and then H2, in which the film or its face changes"], "conditions": "Rh(C2H4)2(acac) at 10 Pa for 2 s, then O3 at 100 Pa for 10 s, then H2 at 100 Pa for 10 s, each followed by 5 s in vacuum.", "method": {"slab": "The slab was cut from the crystal at rev-vdW-DF2's lattice (a = 3.811 Å), and is 6.6 Å thick, with its lowest 50% of atoms held.", "dft": "Plane-wave PAW DFT in our DFT code. Each adsorbed fragment and each step was calculated alone on a slab about 11 to 14 Å wide. Learned potentials proposed poses and paths, and rev-vdW-DF2 gave the structures and the adsorbates' harmonic vibrations. r²SCAN+rVV10, optB88-vdW and RPBE are single points on those. optB88-vdW is close kin to rev-vdW-DF2, so their agreement shows little. RPBE has no dispersion, and can leave a molecule unbound on those structures, which acts as a false barrier to its landing, so its kinetics means little for bulky precursors.", "network": "The steps were listed by rule: the loss of each ligand, the scissions of small fragments, chosen transfers of H and of ligands, and the ways to volatile products. A step outside that list may be faster. A metal complex or silane that any of our cycles doses is taken only in the pose in which it lands, even where a step makes it on the face. Some have a form that is lower by 0.2 to about 2 eV, so such a step can be far too slow. A larger ligand breaks down only by the one or two routes that a rough search with the learned potential PET-MAD found easiest, and takes H in one order. That choice matters: for one Ru precursor, adding other cycles' carbon fragments cut the growth 7 to 600 times, and the precursor's own deposition thousands of times.", "rates": "Harmonic transition-state theory, on the adsorbates' own modes less a saddle's lowest, with those under 50 cm⁻¹ raised to that, and ideal gases with their full entropy. There's no tunnelling, and equivalent paths count once. Diffusion and a molecule's landing in its adsorbed state are assumed to have no barrier. An atom joins or leaves a solid, with no barrier, as a bare adatom. On a flat face a lone one usually lies well above the solid, so the last ligand may leave more easily at a real step or island. A metal atom can also do so with one of the face's O, as at a kink, and in a further run with one halogen. Either can give etching, which may or may not be real. Where DFT's layers of a compound film's own elements, or of Al or Zn, gather into islands, atoms also pass straight between those and the solids, which can speed etching as well as growth, though a step's values are a lone adatom's. Other atoms first have to leave theirs.", "simulation": "Our own mean-field rate equations, with 15 sites a nm² and nothing fitted to measurements, ran from the clean face for up to 100 cycles. Residues can go on building up for thousands, so even a growth that isn't marked as still changing may later fall, or stop. By-products never return, one with a metal, Si or B but no C or H leaves no faster than its vapour pressure in that functional allows (where it isn't also a reactant, and the calculated solids and 100 Pa of O2 can make it up; RPBE's is often many powers of ten above the others', and can give false etching), and the face keeps its structure. In a cycle, residues stay on top and block the face, and a solid that their chemical potentials favour is only noted. The precursor was also run by itself, on the steps that all its cycles on this face share, and once more with its metal's carbides, nitrides, oxides and phosphides free to grow and one atomic layer of the film within reach. Any carbon of its own can also become graphite, with no barrier, in a third such run, and in no other. In those three its own O, and its N except on a nitride, are crowded as its other fragments are. No other solid has a surface of its own, so the model can miss the growth of an oxide that ends a real window. The cycles ended sooner only where they repeated exactly, or were very slow to integrate. Any others are marked as still changing if their deposit varied by over 5% plus 0.005 atoms a nm² in the last 30, unless they swing. A swing's mean can depend on the time steps. Bare foreign adatoms that are under 1e-20 a site name no solid, unless the face also holds islands of them, or bare carbon chains.", "crowding": "A fragment's binding weakens as in DFT's layers of it, or of one with the same two or more atoms other than H, and steeply beyond the densest, which a small cell can make too sharp for a large ligand. Any other, and NH3, is raised by the layer's spreading pressure times its van der Waals footprint, and if it's volatile by at most its binding. Any attraction in DFT's layers is left out, unless single atoms gather into islands. A gas with a calculated vapour pressure counts as volatile above 1e-4 Pa, a sharp switch that can itself start or stop the growth. Only this cycle's own layers lend their curves, so another cycle on this face may crowd the same fragment differently. A molecule that may lie on top of the layer takes almost no room, so one that evaporates slowly can pile up past a layer. A metal complex's saddle is raised as its reactants are, and any other by the mean of its two sides. There are no hydrogen bonds between unlike species, so NH3 and H2O are hindered too much. In 5678 of our rev-vdW-DF2 calculations of a fragment or a saddle in a layer of another, made after this rule was chosen, the mean rise was 0.52 eV, and 0.80 eV by this rule, whose mean error was 0.50 eV (77% of the rises' mean size). 40% of those layers were of O, CO, Cl or F, and 75% on pure metals. A full layer can jam, since a step's products need their whole size in it, which can give a false lack of growth. Growth can be very sensitive to those sizes: making one residue 7% smaller cut one cycle's a hundredfold, and giving fragments that differ only in H their own sizes, in place of one, moved some onsets by over 200 K, in several functionals alike. The model also assumes that H crowds only H, that bare metal atoms crowd only each other, that a co-reactant's own O, N, halogen, Si, B, Al or Zn species crowd only each other (but for O beside a halide or oxide precursor), and that all the rest crowd each other. In DFT's layers those groups do crowd each other. The assumption stands in for a real layer's defects and for reactions on top of it, so the groups' amounts can add up to more than a real face holds. One further run has a single group. Where a layer was calculated in two cells, and its lone fragment binds more strongly in the wider one than in the narrower, that gain is left out, as is any smaller repulsion."}, "checks_against_measurements": ["This model missed our pass mark against published processes (70% of each outcome right, and temperatures within 50 K, better than guessing their median and 75% in order). So did an earlier version, whose cases guided its changes. It ran at its own doses, on flat faces, and is fitted to no case, but wasn't built blind to any. Growth counted, self-limited or not, at any temperature that the paper tried, unless one foreign solid stayed favoured. The figures are rev-vdW-DF2's. Its new cases are too few for a pass. Of 6 processes that grew the metal, it grew it in 3, but all of those are just old cases with one more dose. In 6 that grew an oxide or a nitride, it grew no metal, but nothing else either. For 7 precursors, its temperatures of decomposition were a mean 219 K from the published ones (42% of the absolute temperature; +162 K with its sign), or 120 K (23%; +40 K) if their carbon can become graphite, against 85 K for guessing their median. Many of the published ones are only upper bounds, and one is disputed. On the old cases, which are no test of the changes, it grew the metal in 19 of the 24 that did (RPBE in 4, and rev-vdW-DF2 in 2 if every adsorbate crowds every other), and wrongly in 3 of the 11 that didn't. It was off by 78 K (16%; +58 K) in 18 lowest reported temperatures of growth, against 47 K for guessing, and by 267 K (50%; +255 K) in 8 of decomposition, or 126 K (24%; +37 K) with graphite, against 86 K. Temperatures outside 50 to 650 °C count as those ends, and without graphite 9 of the 15 precursors didn't decompose below 650 °C. Most of the processes that grew the metal burn the ligands of Ru, Rh or Ir, and none confirms the model's growth from a chloride, or of a silicide or an aluminide.", "Against the tabulated enthalpies of 26 whole reactions of 12 precursors (halides, carbonyls and RuO₄), for each molecule of precursor, the mean absolute error was 1.57 eV (47% of the mean size) in rev-vdW-DF2, 1.59 (47%) in r²SCAN+rVV10, 1.94 (57%) in optB88-vdW and 1.76 (52%) in RPBE. Every one was too far uphill in every method, so the methods' spread doesn't show this error. VASP repeated three of them in all but RPBE, and was a further 0.05 to 0.36 eV uphill (2% to 13% of the error). In rev-vdW-DF2, 93 differences between them of over 0.3 eV (5.1 on average) were 15% off, and 95% had the right sign. So rev-vdW-DF2 missed our pass mark (0.5 eV and 15%). For 3 that burn two precursors' ligands, the mean absolute error was 5.53 eV (8.9% of the mean size) in rev-vdW-DF2, 4.46 (7.1%) in r²SCAN+rVV10, 5.67 (9.1%) in optB88-vdW and 4.88 (7.8%) in RPBE. So rev-vdW-DF2 missed our pass mark (the same).", "Against 15 barriers of small molecules on Ru, Rh, Ir and NiAl, derived from measurements (three are those of functionals that match molecular beams, one of them RPBE), the mean absolute error was 0.41 eV (46% of the mean size) in rev-vdW-DF2, 0.50 (55%) in r²SCAN+rVV10, 0.35 (39%) in optB88-vdW and 0.16 (18%) in RPBE. On average rev-vdW-DF2 put the 7 from the gas 0.56 eV (77%) too low, the 5 splittings on the surface 0.29 eV (31%) too low and the 3 recombinations 0.28 eV (22%) too high. In rev-vdW-DF2, 29 differences between them of over 0.2 eV (0.87 on average) were 58% off, and 86% had the right sign. So rev-vdW-DF2 missed our pass mark (0.2 eV and 25%, with differences under 50% off and 85% right in sign). RPBE met it. Trends between faces are barely tested. No measured case had a halogen, a precursor or a large ligand, or was on Mo or a silicide.", "Against 9 binding energies of H, O and small molecules on Ru, Rh and Ir, derived from measurements, the mean absolute error was 0.33 eV (29% of the mean size) in rev-vdW-DF2, 0.49 (43%) in r²SCAN+rVV10, 0.33 (29%) in optB88-vdW and 0.29 (25%) in RPBE. In rev-vdW-DF2, all of them were too strong. RPBE's error is mostly that of NH₃ and two alkanes, which it binds too weakly or not at all. In rev-vdW-DF2, 7 differences between them of over 0.2 eV (0.61 on average) were 25% off, and 100% had the right sign. So rev-vdW-DF2 missed our pass mark (0.2 eV and 25%, with differences under 50% off and 85% right in sign). Trends between faces are barely tested. No measured case had a halogen, a precursor or a large ligand, or was on Mo or a compound."], "this_network": {"fragments": 66, "steps": {"with a saddle": 122, "with an estimated top": 3, "dropped, since a fragment of theirs falls apart by itself": 1, "left out for want of a value": 1}, "layers": 12, "left_out": ["CH2* + O* → CH* + OH*"]}, "how_steps_are_given": "Each functional's list is the reaction energy and the barrier (electronic, in eV), and log10 of the rate constant per second at 200, 300 and 400 °C. All are for the bare face, and count from reactants that lie apart, so crowding changes them. A rate is the constant times each reactant's coverage, and a landing's is for one site at its dose's pressure. The bonds and the prefactor are rev-vdW-DF2's, and the prefactor goes with the electronic barrier at 300 °C. The lists of fastest steps rank only scissions, chosen transfers and desorption, and not additions or most other reverse steps, which may be faster.", "cycle": {"simulation": "rev-vdW-DF2's at 225 °C", "outcome": "self-limited growth", "its last cycle's balance for each Rh atom, to two figures, without traces but with side reactions, which an endless supply of gas can make huge": "Rh(C2H4)2(acac)(g) + 1.1e+07 O3(g) + 4.9 H2(g) → Rh(s) + 0.091 CH2CO(g) + 0.31 C2H4(g) + 6.3 CO2(g) + 1.9 CO(g) + 1.6e+07 O2(g) + 12 H2O(g)", "route": "One closed route along that cycle's net flows, for one unit of Rh. Others run beside it, so its net reaction needn't be the balance. On balance this route takes up no H2.", "net": {"reaction": "Rh(C2H4)2(acac)(g) + 43/2 O3(g) → Rh(s) + 7 CO2(g) + 2 CO(g) + 43/2 O2(g) + 15/2 H2O(g)", "electronic energy, and free energy at 200, 300 and 400 °C with each gas at 1 bar, in eV": {"rev-vdW-DF2": [-71.07, -81.65, -83.9, -86.09], "r²SCAN+rVV10": [-80.94, -91.52, -93.77, -95.96], "optB88-vdW": [-72.07, -82.66, -84.9, -87.09], "RPBE": [-74.28, -84.86, -87.11, -89.3]}, "agreement": "The functionals agree on the sign at 300 °C, where they differ by up to 9.87 eV, or 11% of its mean size.", "by_other_methods": {"about": "Enthalpy at 298 K, partly from measurement. The gases and the solid's free atoms are in each method, in Gaussians, with rev-vdW-DF2's vibrations. The atoms condense by their elements' measured enthalpies of sublimation (CRC Handbook, 2000), and a compound forms from its elements in rev-vdW-DF2. It has no spin–orbit coupling, whose lowering of a heavy atom would put deposition further downhill. No rate or simulation uses it. Against the tabulated enthalpies of 12 reductions of gaseous halides and oxides by H₂, the mean absolute error was 0.46 eV (20% of the mean size) in ωB97M-V, 0.55 (23%) in ωB97M(2) and 0.35 (15%) in CCSD(T). So ωB97M-V missed our pass mark (0.5 eV and 15%). On the 26 reactions by which the slabs' methods were checked, the mean absolute error was 0.72 eV (21% of the mean size) in ωB97M-V, 0.85 (25%) in ωB97M(2) and 0.32 (9.4%) in CCSD(T). On the 3 that burn ligands, the mean absolute error was 1.68 eV (2.7% of the mean size) in ωB97M-V, 1.68 (2.7%) in ωB97M(2) and 0.32 (2.1%) in CCSD(T) (on the 1 that gave a value). No scored case had Rh or Ir.", "enthalpy_at_25_°C_eV": {"CCSD(T)": -80.46, "ωB97M-V": -86.94, "ωB97M(2)": -85.79}}}, "doses": [{"dose": "Rh(C2H4)2(acac)", "sum": "Rh(C2H4)2(acac)(g) → Rh(s) + 2 CO(g) + 5 H2(g) + 2 CHC* + 3 CH*", "steps": [{"step": "Rh(C2H4)2(acac)(g) → Rh(C2H4)2(acac)*", "rev-vdW-DF2": [-2.46, 0.0, 3.7, 3.7, 3.6], "r²SCAN+rVV10": [-3.12, 0.0, 3.7, 3.7, 3.6], "optB88-vdW": [-2.48, 0.0, 3.7, 3.7, 3.6], "RPBE": [0.47, 0.47, -8.3, -7.4, -6.8]}, {"step": "Rh(C2H4)2(acac)* → Rh(CH3C(O)CHC(CH2)O)(C2H4)2* + H*", "rev-vdW-DF2": [-0.34, 0.45, 9.5, 10.1, 10.5], "r²SCAN+rVV10": [-0.42, 0.39, 10.1, 10.6, 10.9], "optB88-vdW": [-0.22, 0.54, 8.4, 9.2, 9.8], "RPBE": [-0.2, 0.55, 8.3, 9.1, 9.7], "bonds_at_the_saddle": "C–H 1.40 Å", "log10_prefactor": 14.0}, {"step": "Rh(CH3C(O)CHC(CH2)O)(C2H4)2* → Rh(C2H4)2* + CH3C(O)CHC(CH2)O*", "rev-vdW-DF2": [0.05, 0.43, 9.0, 9.8, 10.4], "r²SCAN+rVV10": [0.03, 0.37, 9.6, 10.3, 10.8], "optB88-vdW": [0.04, 0.36, 9.7, 10.4, 10.9], "RPBE": [-0.23, 0.31, 10.2, 10.8, 11.2], "bonds_at_the_saddle": "Rh–O 2.47 Å", "log10_prefactor": 13.6}, {"step": "CH3C(O)CHC(CH2)O* → CH2C(O)CHC(CH2)O* + H*", "rev-vdW-DF2": [-0.4, 0.26, 10.7, 10.9, 11.1], "r²SCAN+rVV10": [-0.52, 0.2, 11.3, 11.4, 11.6], "optB88-vdW": [-0.29, 0.39, 9.3, 9.8, 10.2], "RPBE": [-0.12, 0.52, 7.9, 8.7, 9.2], "bonds_at_the_saddle": "C–H 1.44 Å", "log10_prefactor": 13.2}, {"step": "CH2C(O)CHC(CH2)O* → CH2C(O)CHC(CH)O* + H*", "rev-vdW-DF2": [0.54, 1.13, 3.2, 5.1, 6.4], "r²SCAN+rVV10": [0.63, 1.24, 2.0, 4.1, 5.5], "optB88-vdW": [0.62, 1.2, 2.4, 4.4, 5.8], "RPBE": [0.38, 0.99, 4.7, 6.3, 7.4], "bonds_at_the_saddle": "C–H 1.58 Å", "log10_prefactor": 15.0}, {"step": "CH2C(O)CHC(CH)O* → CH2C(O)CHCO* + CH*", "rev-vdW-DF2": [-0.68, 0.52, 7.8, 8.7, 9.4], "r²SCAN+rVV10": [-0.86, 0.52, 7.8, 8.7, 9.4], "optB88-vdW": [-0.59, 0.6, 7.0, 8.1, 8.8], "RPBE": [-0.45, 0.65, 6.4, 7.6, 8.4], "bonds_at_the_saddle": "C–C 1.82 Å", "log10_prefactor": 13.3}, {"step": "Rh(C2H4)2* → Rh(C2H4)* + C2H4*", "rev-vdW-DF2": [-0.11, 0.09, 11.3, 11.4, 11.5], "r²SCAN+rVV10": [-0.08, 0.11, 11.2, 11.4, 11.5], "optB88-vdW": [-0.11, 0.11, 11.2, 11.3, 11.4], "RPBE": [-0.23, 0.16, 10.7, 10.9, 11.1], "bonds_at_the_saddle": "Rh–C 2.60 Å", "log10_prefactor": 12.3}, {"step": "CH2C(O)CHCO* → CH2C(CH)O* + CO*", "rev-vdW-DF2": [-0.26, 0.82, 5.4, 6.9, 7.9], "r²SCAN+rVV10": [-0.28, 0.91, 4.4, 6.1, 7.3], "optB88-vdW": [-0.23, 0.81, 5.5, 7.0, 8.0], "RPBE": [-0.44, 0.6, 7.7, 8.8, 9.6], "bonds_at_the_saddle": "C–C 1.83 Å", "log10_prefactor": 14.1}, {"step": "CH2C(CH)O* → CH2C(C)O* + H*", "rev-vdW-DF2": [-0.1, 0.45, 10.3, 10.9, 11.4], "r²SCAN+rVV10": [-0.17, 0.56, 9.1, 10.0, 10.6], "optB88-vdW": [-0.02, 0.47, 10.1, 10.8, 11.3], "RPBE": [-0.04, 0.23, 12.6, 12.9, 13.1], "bonds_at_the_saddle": "C–H 1.55 Å", "log10_prefactor": 14.9}, {"step": "CH2C(C)O* → CH2CO* + C*", "rev-vdW-DF2": [-0.29, 0.55, 8.4, 9.3, 10.0], "r²SCAN+rVV10": [-0.39, 0.65, 7.3, 8.5, 9.3], "optB88-vdW": [-0.27, 0.54, 8.5, 9.4, 10.1], "RPBE": [-0.27, 0.39, 10.1, 10.8, 11.2], "bonds_at_the_saddle": "C–C 1.99 Å", "log10_prefactor": 14.2}, {"step": "Rh(C2H4)* → Rh* + C2H4*", "rev-vdW-DF2": [0.35, 0.52, 6.8, 7.7, 8.4], "r²SCAN+rVV10": [0.32, 0.46, 7.4, 8.2, 8.8], "optB88-vdW": [0.35, 0.52, 6.7, 7.7, 8.3], "RPBE": [0.61, 0.83, 3.4, 4.9, 6.0], "bonds_at_the_saddle": "Rh–C 2.78 Å", "log10_prefactor": 12.3}, {"step": "CH2CO* → CHCO* + H*", "rev-vdW-DF2": [-0.17, 0.5, 9.6, 10.3, 10.8], "r²SCAN+rVV10": [-0.14, 0.56, 8.9, 9.7, 10.3], "optB88-vdW": [-0.12, 0.55, 9.0, 9.8, 10.4], "RPBE": [-0.26, 0.4, 10.6, 11.2, 11.6], "bonds_at_the_saddle": "C–H 1.54 Å", "log10_prefactor": 14.7}, {"step": "C2H4* → CH2CH* + H*", "times": "2", "rev-vdW-DF2": [-0.07, 0.45, 9.0, 9.5, 9.9], "r²SCAN+rVV10": [-0.17, 0.44, 9.0, 9.6, 10.0], "optB88-vdW": [0.08, 0.56, 7.8, 8.6, 9.1], "RPBE": [0.13, 0.62, 7.2, 8.1, 8.7], "bonds_at_the_saddle": "C–H 1.61 Å", "log10_prefactor": 13.5}, {"step": "CHCO* → CO* + CH*", "rev-vdW-DF2": [-1.19, 0.24, 11.0, 11.4, 11.7], "r²SCAN+rVV10": [-1.33, 0.2, 11.4, 11.8, 12.0], "optB88-vdW": [-1.13, 0.32, 10.1, 10.7, 11.0], "RPBE": [-1.11, 0.31, 10.2, 10.8, 11.1], "bonds_at_the_saddle": "C–C 1.59 Å", "log10_prefactor": 13.5}, {"step": "CH2CH* → C2H2* + H*", "times": "2", "rev-vdW-DF2": [-0.42, 0.22, 11.4, 11.7, 11.9], "r²SCAN+rVV10": [-0.46, 0.21, 11.4, 11.7, 11.9], "optB88-vdW": [-0.37, 0.27, 10.8, 11.2, 11.5], "RPBE": [-0.35, 0.28, 10.8, 11.1, 11.4], "bonds_at_the_saddle": "C–H 1.50 Å", "log10_prefactor": 13.6}, {"step": "C2H2* → CHC* + H*", "times": "2", "rev-vdW-DF2": [0.27, 0.97, 4.6, 6.2, 7.3], "r²SCAN+rVV10": [0.17, 0.93, 5.1, 6.6, 7.7], "optB88-vdW": [0.4, 1.09, 3.3, 5.1, 6.4], "RPBE": [0.39, 1.09, 3.3, 5.1, 6.4], "bonds_at_the_saddle": "C–H 1.61 Å", "log10_prefactor": 14.7}, {"step": "CO* → CO(g)", "times": "2", "rev-vdW-DF2": [2.1, 2.1, -5.7, -1.9, 0.7], "r²SCAN+rVV10": [2.3, 2.3, -7.8, -3.7, -0.8], "optB88-vdW": [2.0, 2.0, -4.6, -1.0, 1.5], "RPBE": [1.58, 1.58, -0.2, 2.7, 4.6], "log10_prefactor": 16.6}, {"step": "C* + H* → CH*", "rev-vdW-DF2": [-0.28, 0.74, 5.5, 6.9, 7.8], "r²SCAN+rVV10": [-0.17, 0.82, 4.7, 6.2, 7.3], "optB88-vdW": [-0.35, 0.74, 5.5, 6.9, 7.9], "RPBE": [-0.37, 0.73, 5.6, 7.0, 8.0], "bonds_at_the_saddle": "C–H 1.61 Å", "log10_prefactor": 13.4}, {"step": "2 H* → H2*, with no saddle by assumption", "times": "5", "note": "Many starts of H2* fell apart as they relaxed on the learned potential PET-MAD, so the simulation lets it split and rejoin with no saddle, beside any path that has one. DFT didn't test that.", "reaction_energy_eV": {"rev-vdW-DF2": 0.57, "r²SCAN+rVV10": 0.62, "optB88-vdW": 0.53, "RPBE": 0.53}}, {"step": "H2* → H2(g)", "times": "5", "rev-vdW-DF2": [0.47, 0.47, 9.4, 10.2, 10.7], "r²SCAN+rVV10": [0.65, 0.65, 7.4, 8.6, 9.3], "optB88-vdW": [0.39, 0.39, 10.3, 10.9, 11.3], "RPBE": [0.22, 0.22, 12.0, 12.3, 12.6], "log10_prefactor": 14.3}, {"step": "Rh* → Rh(s)", "reaction_energy_eV": {"rev-vdW-DF2": -1.55, "r²SCAN+rVV10": -1.62, "optB88-vdW": -1.47, "RPBE": -1.36}}]}, {"dose": "O3", "sum": "43/2 O3(g) + 2 CHC* + 3 CH* → 7 CO2(g) + 43/2 O2(g) + 5/2 H2O(g) + 5 O*", "steps": [{"step": "O3(g) → O2* + O*", "times": "43/2", "note": "No minimum was found for O3*, whose pieces stand for it.", "rev-vdW-DF2": [-5.22, 0.0, 5.1, 5.0, 5.0], "r²SCAN+rVV10": [-5.83, 0.0, 5.1, 5.0, 5.0], "optB88-vdW": [-5.32, 0.0, 5.1, 5.0, 5.0], "RPBE": [-4.15, 0.0, 5.1, 5.0, 5.0]}, {"step": "CHC* + O* → CHCO*", "times": "2", "rev-vdW-DF2": [-0.22, 1.61, -4.2, -1.2, 0.9], "r²SCAN+rVV10": [-0.03, 1.78, -6.0, -2.7, -0.3], "optB88-vdW": [-0.32, 1.57, -3.7, -0.8, 1.3], "RPBE": [-0.56, 1.57, -3.8, -0.9, 1.2], "bonds_at_the_saddle": "C–O 1.90 Å", "log10_prefactor": 13.0}, {"step": "CHCO* → CO* + CH*", "times": "2", "values": "as above"}, {"step": "O2* → O2(g)", "times": "43/2", "rev-vdW-DF2": [1.7, 1.7, -1.0, 2.1, 4.2], "r²SCAN+rVV10": [1.71, 1.71, -1.1, 2.0, 4.1], "optB88-vdW": [1.73, 1.73, -1.3, 1.8, 3.9], "RPBE": [0.92, 0.92, 7.3, 8.9, 10.0], "log10_prefactor": 17.0}, {"step": "CH* + O* → HCO*", "times": "5", "rev-vdW-DF2": [0.4, 1.68, -4.6, -1.5, 0.7], "r²SCAN+rVV10": [0.52, 1.84, -6.3, -2.9, -0.4], "optB88-vdW": [0.36, 1.69, -4.6, -1.5, 0.7], "RPBE": [0.28, 1.66, -4.4, -1.3, 0.9], "bonds_at_the_saddle": "C–O 1.81 Å", "log10_prefactor": 13.3}, {"step": "HCO* → CO* + H*", "times": "5", "rev-vdW-DF2": [-1.08, 0.34, 10.3, 10.8, 11.2], "r²SCAN+rVV10": [-1.15, 0.31, 10.7, 11.2, 11.5], "optB88-vdW": [-1.01, 0.39, 9.8, 10.4, 10.9], "RPBE": [-1.15, 0.35, 10.2, 10.8, 11.2], "bonds_at_the_saddle": "C–H 1.19 Å", "log10_prefactor": 13.9}, {"step": "CO* + O* → CO2*", "times": "7", "rev-vdW-DF2": [0.95, 1.43, -2.1, 0.6, 2.5], "r²SCAN+rVV10": [1.12, 1.54, -3.2, -0.3, 1.7], "optB88-vdW": [0.86, 1.39, -1.6, 1.0, 2.9], "RPBE": [0.38, 1.36, -1.2, 1.3, 3.1], "bonds_at_the_saddle": "O–C 1.78 Å", "log10_prefactor": 13.2}, {"step": "CO2* → CO2(g)", "times": "7", "rev-vdW-DF2": [0.17, 0.17, 12.3, 12.4, 12.5], "r²SCAN+rVV10": [0.27, 0.27, 11.3, 11.6, 11.8], "optB88-vdW": [0.23, 0.23, 11.7, 11.9, 12.1], "RPBE": [-0.11, 0.0, 13.0, 13.1, 13.1], "log10_prefactor": 14.0}, {"step": "H* + O* → OH*", "times": "5/2", "rev-vdW-DF2": [0.29, 1.29, 0.6, 2.9, 4.5], "r²SCAN+rVV10": [0.29, 1.4, -0.6, 1.9, 3.7], "optB88-vdW": [0.25, 1.3, 0.4, 2.8, 4.4], "RPBE": [0.3, 1.27, 0.8, 3.1, 4.7], "bonds_at_the_saddle": "O–H 1.36 Å", "log10_prefactor": 14.2}, {"step": "OH* + H* → H2O*", "times": "5/2", "rev-vdW-DF2": [0.03, 0.95, 4.0, 5.8, 7.0], "r²SCAN+rVV10": [0.17, 1.14, 2.0, 4.1, 5.5], "optB88-vdW": [-0.01, 0.94, 4.1, 5.8, 7.0], "RPBE": [-0.24, 0.77, 5.9, 7.3, 8.3], "bonds_at_the_saddle": "O–H 1.53 Å", "log10_prefactor": 14.1}, {"step": "H2O* → H2O(g)", "times": "5/2", "rev-vdW-DF2": [0.5, 0.5, 10.1, 10.8, 11.3], "r²SCAN+rVV10": [0.64, 0.64, 8.6, 9.6, 10.2], "optB88-vdW": [0.51, 0.51, 10.0, 10.7, 11.2], "RPBE": [0.08, 0.08, 13.0, 13.1, 13.1], "log10_prefactor": 15.2}]}, {"dose": "H2", "sum": "5 H2(g) + 5 O* → 5 H2O(g)", "steps": [{"step": "H2(g) → H2*", "times": "5", "rev-vdW-DF2": [-0.47, 0.0, 5.8, 5.7, 5.7], "r²SCAN+rVV10": [-0.65, 0.0, 5.8, 5.7, 5.7], "optB88-vdW": [-0.39, 0.0, 5.8, 5.7, 5.7], "RPBE": [-0.22, 0.0, 5.8, 5.7, 5.7]}, {"step": "H2* → 2 H*, with no saddle by assumption", "times": "5", "note": "Many starts of H2* fell apart as they relaxed on the learned potential PET-MAD, so the simulation lets it split and rejoin with no saddle, beside any path that has one. DFT didn't test that.", "reaction_energy_eV": {"rev-vdW-DF2": -0.57, "r²SCAN+rVV10": -0.62, "optB88-vdW": -0.53, "RPBE": -0.53}}, {"step": "H* + O* → OH*", "times": "10", "values": "as above"}, {"step": "2 OH* → H2O* + O*", "times": "5", "rev-vdW-DF2": [-0.26, 0.11, 12.1, 12.2, 12.2], "r²SCAN+rVV10": [-0.11, 0.26, 10.5, 10.9, 11.1], "optB88-vdW": [-0.26, 0.11, 12.1, 12.2, 12.2], "RPBE": [-0.53, 0.0, 13.0, 13.1, 13.1], "bonds_at_the_saddle": "O–H 1.32 Å, H–O 1.14 Å", "log10_prefactor": 13.2}, {"step": "H2O* → H2O(g)", "times": "5", "values": "as above"}]}]}, "competing_reactions": {"fastest_steps_of_each_reactant_and_ligand": {"Rh(C2H4)2(acac)*": [{"step": "Rh(C2H4)2(acac)* → Rh(CH3C(O)CHC(CH2)O)(C2H4)2* + H*", "values": "as above"}, {"step": "Rh(C2H4)2(acac)* → Rh(C2H4)(acac)* + C2H4*", "note": "Its top is the highest of several saddles.", "rev-vdW-DF2": [-0.13, 0.38, 9.3, 10.0, 10.4], "r²SCAN+rVV10": [-0.14, 0.44, 8.7, 9.4, 10.0], "optB88-vdW": [-0.09, 0.43, 8.8, 9.6, 10.1], "RPBE": [-0.2, 0.51, 8.0, 8.9, 9.5], "bonds_at_the_saddle": "Rh–C 2.12 Å", "log10_prefactor": 13.3}, {"step": "Rh(C2H4)2(acac)* → Rh(C2H4)2* + acac*", "rev-vdW-DF2": [0.0, 0.45, 9.1, 9.9, 10.5], "r²SCAN+rVV10": [0.02, 0.56, 7.9, 8.9, 9.7], "optB88-vdW": [0.07, 0.45, 9.0, 9.9, 10.5], "RPBE": [-0.17, 0.38, 9.8, 10.5, 11.0], "bonds_at_the_saddle": "Rh–O 2.90 Å", "log10_prefactor": 13.9}, {"step": "Rh(C2H4)2(acac)* → Rh(C2H4)2(acac)(g)", "rev-vdW-DF2": [2.46, 2.46, -6.2, -1.6, 1.6], "r²SCAN+rVV10": [3.12, 3.12, -13.2, -7.4, -3.3], "optB88-vdW": [2.48, 2.48, -6.4, -1.8, 1.4], "RPBE": [-0.47, 0.0, 13.0, 13.1, 13.1], "log10_prefactor": 20.0}], "H2*": [{"step": "H2* → 2 H*", "rev-vdW-DF2": [-0.57, 0.02, 13.0, 13.1, 13.1], "r²SCAN+rVV10": [-0.62, 0.01, 13.0, 13.1, 13.1], "optB88-vdW": [-0.53, 0.04, 13.0, 13.1, 13.1], "RPBE": [-0.53, 0.03, 13.0, 13.1, 13.1], "bonds_at_the_saddle": "H–H 1.17 Å", "log10_prefactor": 13.3}, {"step": "H2* → H2(g)", "values": "as above"}], "C2H4*": [{"step": "C2H4* → CH2CH* + H*", "values": "as above"}, {"step": "C2H4* → C2H4(g)", "rev-vdW-DF2": [1.26, 1.26, 3.3, 5.4, 6.9], "r²SCAN+rVV10": [1.49, 1.49, 0.7, 3.3, 5.1], "optB88-vdW": [1.23, 1.23, 3.6, 5.7, 7.2], "RPBE": [0.51, 0.51, 11.2, 12.0, 12.5], "log10_prefactor": 16.5}, {"step": "C2H4* → 2 CH2*", "rev-vdW-DF2": [0.23, 1.23, 0.4, 2.6, 4.1], "r²SCAN+rVV10": [0.11, 1.25, 0.2, 2.4, 3.9], "optB88-vdW": [0.42, 1.32, -0.6, 1.7, 3.4], "RPBE": [0.47, 1.39, -1.3, 1.1, 2.8], "bonds_at_the_saddle": "C–C 1.97 Å", "log10_prefactor": 13.4}], "acac*": [{"step": "acac* → CH3C(O)CHC(CH2)O* + H*", "rev-vdW-DF2": [-0.29, 0.39, 10.5, 11.1, 11.4], "r²SCAN+rVV10": [-0.41, 0.32, 11.2, 11.6, 11.9], "optB88-vdW": [-0.25, 0.46, 9.8, 10.4, 10.9], "RPBE": [-0.26, 0.43, 10.1, 10.7, 11.2], "bonds_at_the_saddle": "C–H 1.42 Å", "log10_prefactor": 14.5}, {"step": "acac* + O* → CH3C(O)CHC(CH2)O* + OH*", "rev-vdW-DF2": [0.0, 1.11, 3.2, 5.0, 6.3], "r²SCAN+rVV10": [-0.12, 1.1, 3.3, 5.1, 6.4], "optB88-vdW": [0.01, 1.17, 2.5, 4.4, 5.8], "RPBE": [0.04, 1.17, 2.6, 4.5, 5.9], "bonds_at_the_saddle": "C–H 1.43 Å, H–O 1.35 Å", "log10_prefactor": 14.8}]}, "the_precursor_alone": {"about": "One dose and purge of the precursor on the clean face at 400 °C, in rev-vdW-DF2's simulation.", "gases_given_off_less_taken_up_per_nm2": {"H2(g)": 11, "CO(g)": 4.7, "C2H4(g)": 3.1, "Rh(C2H4)2(acac)(g)": -2.4, "C2H2(g)": 0.052, "CH2CO(g)": 0.022}, "left_on_each_nm2": {"C2*": 4.1, "C*": 1.8, "CHC*": 0.056}, "one_of_its_routes": "Rh(C2H4)2(acac)(g) → Rh(s) + 2 C2H4(g) + 2 CO(g) + 7/2 H2(g) + 3/2 C2*", "steps": [{"step": "Rh(C2H4)2(acac)(g) → Rh(C2H4)2(acac)*", "values": "as above"}, {"step": "Rh(C2H4)2(acac)* → Rh(C2H4)2* + acac*", "values": "as above"}, {"step": "acac* → CH3C(O)CHC(CH2)O* + H*", "values": "as above"}, {"step": "CH3C(O)CHC(CH2)O* → CH2C(O)CHC(CH2)O* + H*", "values": "as above"}, {"step": "CH2C(O)CHC(CH2)O* → CH2C(O)CHC(CH)O* + H*", "values": "as above"}, {"step": "CH2C(O)CHC(CH)O* → CH2C(O)CHCO* + CH*", "values": "as above"}, {"step": "Rh(C2H4)2* → Rh(C2H4)* + C2H4*", "values": "as above"}, {"step": "CH2C(O)CHCO* → CH2C(CH)O* + CO*", "values": "as above"}, {"step": "CH2C(CH)O* → CH2C(C)O* + H*", "values": "as above"}, {"step": "CH2C(C)O* → CH2CO* + C*", "values": "as above"}, {"step": "Rh(C2H4)* → Rh* + C2H4*", "values": "as above"}, {"step": "CH2CO* → CHCO* + H*", "values": "as above"}, {"step": "CHCO* → CO* + CH*", "values": "as above"}, {"step": "C2H4* → C2H4(g)", "times": "2", "values": "as above"}, {"step": "CO* → CO(g)", "times": "2", "values": "as above"}, {"step": "CH* → C* + H*", "times": "1/2", "rev-vdW-DF2": [0.28, 1.03, 3.5, 5.2, 6.4], "r²SCAN+rVV10": [0.17, 0.98, 3.9, 5.6, 6.8], "optB88-vdW": [0.35, 1.09, 2.8, 4.6, 5.9], "RPBE": [0.37, 1.1, 2.7, 4.5, 5.9], "bonds_at_the_saddle": "C–H 1.61 Å", "log10_prefactor": 14.2}, {"step": "CH* + C* → CHC*", "times": "3/2", "rev-vdW-DF2": [0.45, 1.33, -1.1, 1.3, 3.1], "r²SCAN+rVV10": [0.57, 1.42, -2.1, 0.5, 2.4], "optB88-vdW": [0.45, 1.31, -1.0, 1.5, 3.2], "RPBE": [0.42, 1.3, -0.8, 1.6, 3.3], "bonds_at_the_saddle": "C–C 2.29 Å", "log10_prefactor": 13.0}, {"step": "CHC* → C2* + H*", "times": "3/2", "rev-vdW-DF2": [0.56, 1.32, 0.6, 2.9, 4.5], "r²SCAN+rVV10": [0.49, 1.31, 0.7, 2.9, 4.5], "optB88-vdW": [0.6, 1.36, 0.2, 2.6, 4.2], "RPBE": [0.59, 1.35, 0.3, 2.6, 4.2], "bonds_at_the_saddle": "C–H 1.63 Å", "log10_prefactor": 14.5}, {"step": "2 H* → H2*, with no saddle by assumption", "times": "7/2", "values": "as above"}, {"step": "H2* → H2(g)", "times": "7/2", "values": "as above"}, {"step": "Rh* → Rh(s)", "values": "as above"}]}, "by_thermodynamics": {"about": "Each reactant's most favourable overall reaction by itself or with the film, whatever its rate, among the calculated solids and this network's gases, by rev-vdW-DF2's free energy at 300 °C.", "Rh(C2H4)2(acac)": {"reaction": "Rh(C2H4)2(acac)(g) → Rh(s) + 17/4 C(s) + CO2(g) + 15/4 CH4(g)", "electronic energy, and free energy at 200, 300 and 400 °C with each gas at 1 bar, in eV": {"rev-vdW-DF2": [-3.92, -6.36, -6.82, -7.26], "r²SCAN+rVV10": [-3.89, -6.33, -6.79, -7.23], "optB88-vdW": [-3.87, -6.32, -6.78, -7.22], "RPBE": [-3.81, -6.25, -6.71, -7.15]}, "agreement": "The functionals agree on the sign at 300 °C, where they differ by up to 0.11 eV, or 2% of its mean size."}, "O3": {"reaction": "3/2 Rh(s) + O3(g) → 3/2 RhO2(s)", "electronic energy, and free energy at 200, 300 and 400 °C with each gas at 1 bar, in eV": {"rev-vdW-DF2": [-5.55, -4.43, -4.21, -3.99], "r²SCAN+rVV10": [-6.35, -5.22, -5.01, -4.79], "optB88-vdW": [-5.94, -4.82, -4.6, -4.38], "RPBE": [-4.22, -3.1, -2.88, -2.67]}, "agreement": "The functionals agree on the sign at 300 °C, where they differ by up to 2.13 eV, or 51% of its mean size."}, "H2": "none"}, "decomposition_in_the_gas": {"method": "Single points in Gaussian bases in our DFT code, on PBE0-D3(BJ) structures, for the single steps that a search with the learned potential OrbMol-v2 found likeliest. Saddles have transition-state theory's rates, and bonds that break without one a ceiling, from rejoining at every collision. The rates are for 10 Pa of the vapour in 100 Pa of N2, and are forward ones alone, so less is lost where the products rejoin. Surfaces, chains and routes of several steps aren't counted, and can be far faster. Against 5 measured rates of silanes' and aluminium alkyls' eliminations at high pressure, the rates were off by a mean factor of 18.1 in ωB97M-V, 19.8 in PBE0-D3(BJ) and 86.0 in r²SCAN-D4. As free-energy barriers, in ωB97M-V, 8 differences between them of over 0.2 eV (0.68 on average) were 29% off, and 100% had the right sign. So ωB97M-V missed our pass mark (tenfold, with differences under 50% off and 85% right in sign). No transition metal's rate was checked, nor the slowing at low pressure. These rates aren't in the simulation.", "Rh(C2H4)2(acac)": {"fastest_at_400_°C": "Rh(C2H4)2(acac) → Rh(C2H4)(acac) + C2H4", "log10 of a ceiling on the calculated channels' forward rate per second at 200, 300 and 400 °C": {"ωB97M-V": [1.4, 4.4, 6.1], "PBE0-D3(BJ)": [0.0, 3.3, 5.5], "r²SCAN-D4": [-1.6, 2.0, 4.5], "ωB97M(2)": [-1.4, 2.2, 4.6], "CCSD(T)": [-1.0, 2.5, 4.9]}}, "O3": {"fastest_at_400_°C": "O3 → O2 + O", "log10 of a ceiling on the calculated channels' forward rate per second at 200, 300 and 400 °C": {"ωB97M-V": [0.5, 1.8, 2.7], "PBE0-D3(BJ)": [0.5, 1.8, 2.7], "r²SCAN-D4": [-1.4, 0.2, 1.4], "ωB97M(2)": [0.3, 1.6, 2.5], "CCSD(T)": [-1.6, 0.1, 1.3]}}, "H2": {"fastest_at_400_°C": "H2 → 2 H", "log10 of a ceiling on the calculated channels' forward rate per second at 200, 300 and 400 °C": {"ωB97M-V": [-39.8, -31.6, -25.8], "PBE0-D3(BJ)": [-38.0, -30.1, -24.5], "r²SCAN-D4": [-39.4, -31.3, -25.6], "ωB97M(2)": [-39.8, -31.6, -25.8], "CCSD(T)": [-40.2, -31.9, -26.1]}}}}, "simulated_growth": {"about": "Simulated every 25 °C. Growth is the metal's atoms a nm² in the last cycle, and counts from 0.15. It's unlimited, as in chemical vapour deposition, if it's over 30 or if a dose of the precursor by itself still deposits over a quarter as much after 200 to 1,900 s of it, on the shared steps, which lack any traps or routes that this cycle's add. That deposit may then still be changing, by tenfold or more. What one reactant deposits otherwise is named at about that share, and etching is a net loss of the metal. Such rates assume an endless supply of gas. Self-limited growth needn't be saturated, since the cycle may clear the residues that stop a reactant by itself. A window is where growth is self-limited, the metal's share of the deposit is within 9 at.% of the film's, the precursor doesn't go on depositing with its residues, and no foreign solid is named. One is named only if it's favoured at the end of every dose (in unlimited growth, of the precursor's), among the elements and the incomplete set of compounds, nearly all binary, that were calculated. The face also has to hold over one atom a nm² of each of its foreign elements, even if only in whole ligands, so a solid may be favoured within a window too. Of several, the one that gains most for each of its atoms is named, though another may be more stable. Where the cycles swing, and no solid passes that test in all of them, one that passes it in over half of them is named. All four functionals put every checked deposition from a halide, a carbonyl or RuO4 too far uphill, by about half of its enthalpy's mean size, so a lack of growth, or etching, may be false even where they agree.", "doubt": "Its outcome depends on steps whose tops weren't found. The precursor's carbon has no sink in the model's main runs, so any that stays shuts the face, and limits the growth by assumption. A lack of deposition by the precursor alone, or a window's upper end, is therefore no sign that it's stable. In the other limit, if its carbon can also become graphite with no barrier, which may be too easy, the precursor alone first goes on depositing at 150 °C in rev-vdW-DF2. Only bare C atoms and chains become graphite, so any other fragments can jam the face, and delay that by over 100 K. At 75 °C in optB88-vdW, where no growth is given, Rh starts to deposit within 200 more cycles, though perhaps not as the pure film. A functional was run so long at one temperature at most, so growth may start late at others too. At 75 °C in r²SCAN+rVV10 the cycles don't settle, but swing, and their mean is given. Such swings need the model's uniform layer, and may not be real.", "rev-vdW-DF2": {"outcomes": {"50 to 650 °C": "self-limited growth"}, "°C": [100, 150, 200, 250, 300, 350, 400], "Rh in a cycle": [2.1, 1.8, 1.6, 1.6, 2.0, 2.3, 2.4], "Rh from the precursor alone, with no sink for its carbon": [0, 0, 0, 0, 0, 0, 0], "Rh from the precursor alone, if its residues can form solids, and its carbon graphite, with no barrier": [0.028, 0.38, 3.2, 44, 410, 2700, 13000], "C left in broken ligands by its first dose": [14, 13, 10, 9.7, 10, 10, 10]}, "r²SCAN+rVV10": {"outcomes": {"50 °C": "no growth of Rh, with solid Rh2O3 favoured", "75 to 650 °C": "self-limited growth"}, "°C": [100, 150, 200, 250, 300, 350, 400], "Rh in a cycle": [1.3, 1.9, 1.8, 2.0, 2.0, 2.4, 2.7], "Rh from the precursor alone, with no sink for its carbon": [0, 0, 0, 0, 0, 0.0064, 0.0066], "Rh from the precursor alone, if its residues can form solids, and its carbon graphite, with no barrier": [0.016, 0.027, 1.5, 25, 250, 1800, 8900], "where_the_layer_swings_from_cycle_to_cycle_so_that_the_last_ones'_mean_is_given": "75 °C", "C left in broken ligands by its first dose": [16, 15, 12, 12, 11, 11, 12], "at_50_°C_where_the_cycles_give_no_growth": {"left_on_each_nm2": {"H*": 16, "O*": 13, "CH3C(O)O*": 4.1, "CH3C(CH)O*": 2.1}}}, "optB88-vdW": {"outcomes": {"50 to 75 °C": "no growth of Rh", "100 to 650 °C": "self-limited growth"}, "°C": [100, 150, 200, 250, 300, 350, 400], "Rh in a cycle": [2.1, 2.2, 2.3, 2.0, 2.2, 2.7, 3.0], "Rh from the precursor alone, with no sink for its carbon": [0, 0, 0, 0.0062, 0.011, 0.013, 0.017], "Rh from the precursor alone, if its residues can form solids, and its carbon graphite, with no barrier": [0.0087, 0.78, 13, 170, 1400, 8500, 39000], "C left in broken ligands by its first dose": [15, 13, 12, 11, 11, 11, 11], "at_75_°C_where_the_cycles_give_no_growth": {"left_on_each_nm2": {"O*": 7.1, "CH3C(O)O*": 3.9, "CH3C(CH)O*": 2.0, "CH3C(C)O*": 0.16}, "Rh in a cycle, as the mean of the last 20 of 200 more": 0.37}}, "RPBE": {"outcomes": {"50 to 425 °C": "no growth of Rh", "450 to 650 °C": "etching"}, "°C": [100, 150, 200, 250, 300, 350, 400], "Rh in a cycle": [0, 0, 0, 0, 0, -0.027, -0.13], "Rh from the precursor alone, with no sink for its carbon": [0, 0, 0, 0, 0, 0, 0], "Rh from the precursor alone, if its residues can form solids, and its carbon graphite, with no barrier": [0, 0, 0, 0, 0, 0, 0], "C left in broken ligands by its first dose": [0, 0, 0, 0, 0, 0, 0], "at_400_°C_where_the_cycles_give_no_growth": {"left_on_each_nm2": {}}}, "rev-vdW-DF2, if every adsorbate crowds every other": {"50 to 250 °C": "no growth of Rh, with solid RhO2 favoured", "275 to 650 °C": "self-limited growth"}}, "one_simulated_cycle": {"about": "Cycle 3 of rev-vdW-DF2's simulation at 225 °C, on each nm². Only the largest amounts are given.", "doses": [{"dose": "Rh(C2H4)2(acac)", "gases_given_off_less_taken_up": {"H2(g)": 6.8, "CO(g)": 3.0, "Rh(C2H4)2(acac)(g)": -1.6, "C2H4(g)": 0.48, "CH2CO(g)": 0.14}, "left_after_its_purge": {"CH*": 4.5, "CHC*": 2.1, "CH3C*": 0.25, "C2*": 0.16, "C*": 0.13}}, {"dose": "O3", "gases_given_off_less_taken_up": {"O2(g)": 26000000, "O3(g)": -17000000, "CO2(g)": 9.8, "H2O(g)": 2.3, "H2(g)": 1.4}, "left_after_its_purge": {"O*": 16}}, {"dose": "H2", "gases_given_off_less_taken_up": {"H2(g)": -16, "H2O(g)": 16}, "left_after_its_purge": {}}]}, "simulated_window_up_to_400_°C": {"rev-vdW-DF2": "50 to 400 °C", "r²SCAN+rVV10": "75 to 400 °C", "optB88-vdW": "100 to 400 °C", "RPBE": "none", "agreement": "The functionals disagree on whether there is one.", "rev-vdW-DF2, if every adsorbate crowds every other": "275 to 400 °C", "rev-vdW-DF2, if the steps whose tops weren't found have no barrier": "75 to 400 °C", "what the precursor's own deposition leaves of each window if its carbon can also become graphite with no barrier": {"rev-vdW-DF2": "50 to 150 °C", "r²SCAN+rVV10": "75 to 175 °C", "optB88-vdW": "100 to 125 °C"}, "caveat": "Within rev-vdW-DF2's window, a long dose of the precursor by itself favours solid C. It might go on decomposing on that solid, which the model can't show, so a real window may end far lower.", "solids_within_a_cycle": "At 225 °C rev-vdW-DF2 favours solid C after Rh(C2H4)2(acac), by 1.02 eV an atom; and RhO2 after O3, by 1.27 eV an atom. The model keeps such atoms on top, for another dose to remove, so a real film may be less pure, or that solid."}}